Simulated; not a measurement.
{"material": "amorphous SiO₂/largely crystalline HfO₂ with an oxide layer of 50% Ba and 50% Ga", "family": "dipole layers between amorphous silica and largely crystalline hafnia", "design": {"dopant": "Ga", "codopant": "Ba", "share": 50}, "added_cations_1e14_per_cm2": {"Ba": 3.63, "Ga": 3.63}, "method": "Learned potentials made this structure. NEP89 quenched the two films, and PET-MAD relaxed them, and then, with every mass set to 25 u, melted the middle of the stack at 5000 K, held it at 3200 K for 4.5 ps, cooled it to 1400 K in 9 ps and then to 100 K, and relaxed it. r²SCAN at 500 eV (PAW, Γ point, dipole correction) then relaxed it for up to 12 steps, towards 0.12 eV/Å. Atoms tagged 0 stayed where the potentials put them, and those tagged 2 moved as one body. The undoped stacks' and crystalline oxides' values were calculated beforehand in the DFT code, with the same PAW files. A threshold shift is the vacuum step of a blank, which is the same stack with a layer of HfO₂, less this stack's.", "check_against_measurements": "This method missed its check: for six elements, differences between mean shifts were 0.32 V off, where 0.25 was allowed and predicting no change gives 0.44. That supports a large change's direction, and not its size. The other quantities are unchecked. No measured shift was compared for Ba. No measured shift was compared for Ga.", "limits": "There is no silicon channel, gate metal or fixed charge, and the layer was put at the interface by hand. The potentials have no explicit long-range electrostatics. PET-MAD's energies favour large dipoles more than r²SCAN's do, so it probably exaggerates differences between layers. The slab's free faces can set its gap. The melt's height is fixed by an assumed volume for each oxide, which the added thickness mostly repeats.", "note": "This is one small glass. Its step scatters from glass to glass by 0.6 to 1.2 V, depending on the layer, so only the mean of many is a prediction. A state's shares are as the DFT code divides it among the atoms, and another division would give other shares.", "zero_of_the_shifts": "The blank only adds HfO₂ to HfO₂, which should shift nothing, yet its vacuum step lies 0.26 ± 0.05 V from that of the stack with no layer, for an unknown cause. So the zero of these shifts is unsure by about that much, and those from the blank were mostly more negative than the measured ones.", "threshold_shift_of_all_cells_V": {"mean": -0.695, "standard_error": 0.082, "cells": 128, "mean_from_the_stack_with_no_layer": -0.43}, "r2SCAN": {"vacuum_step_hafnia_less_silica_eV": 1.204, "slab_gap_eV": 3.014, "highest_filled_state_shares": {"O": 0.95, "Si": 0.0, "Hf": 0.05, "Ba": 0.0, "Ga": 0.0}, "lowest_empty_state_shares": {"O": 0.69, "Si": 0.25, "Hf": 0.0, "Ba": 0.03, "Ga": 0.02}, "threshold_shift_V": -2.697, "largest_force_left_eV_per_angstrom": 0.807, "dopants": {"Ba": {"effective_coordination_number": 5.32, "oxygen_bond_angstrom": 2.724, "share_of_its_oxygens_on_Si": 0.22, "share_of_its_oxygens_on_Hf": 0.67}, "Ga": {"effective_coordination_number": 4.1, "oxygen_bond_angstrom": 1.895, "share_of_its_oxygens_on_Si": 0.38, "share_of_its_oxygens_on_Hf": 0.62}}, "Si_O_Si_bridges": 43, "oxygens_on_one_Si": 10, "O_O_bonds": 0}, "HSE06_on_that_structure": {"vacuum_step_hafnia_less_silica_eV": 1.209, "slab_gap_eV": 3.939}, "structure_from_the_learned_potentials": {"cell_angstrom": [10.5, 10.5, 29.0], "elements": "O Si Si O O Si Si O O Si O O Si O O O O O Si O O O O O O O O O Si O O Si O O O Si Si O O O Si O O O Si O O Si O O Si Si Si O Si O O O O Si O O Si Si Si O Si Si O O O O Hf Hf O Hf Hf O O O Hf Hf O O O O O O O O O O Hf O O O Hf Hf Hf O O O O O O Hf O Hf O O O O O O O O O Hf Hf Hf O O O Hf O O O Hf O O Hf Hf Hf O O Hf O O Hf O O Hf O Hf O O Ba O Ga O Ba O O Ga Ga O O O Ga O Ba Ba", "tags": "100010111110100100110000101010101110111100001000010111000110101000100110121112112212122212122221121221112221121211222221211111121211212222111122111111111111111111", "positions_angstrom": [[10.331, 10.47, 10.217], [2.773, 7.508, 6.211], [5.548, 6.995, 7.016], [3.584, 1.217, 7.956], [2.571, 1.443, 10.268], [3.217, 6.475, 8.722], [0.099, 4.916, 10.641], [3.01, 2.867, 12.379], [4.369, 10.095, 10.095], [4.596, 9.895, 11.747], [7.39, 10.487, 9.765], [2.497, 7.604, 7.811], [2.435, 1.43, 11.884], [8.548, 8.969, 6.054], [0.393, 4.509, 6.79], [10.262, 9.426, 12.881], [6.854, 7.806, 7.528], [10.115, 5.268, 9.153], [3.95, 1.059, 9.504], [3.136, 5.421, 12.711], [9.142, 8.653, 8.624], [6.147, 5.694, 6.254], [2.276, 0.732, 5.824], [8.913, 0.657, 7.591], [8.164, 2.391, 9.634], [10.33, 0.14, 5.446], [0.872, 1.24, 12.315], [8.212, 4.478, 7.497], [10.19, 0.156, 11.863], [4.796, 1.503, 5.674], [9.369, 4.087, 11.296], [2.027, 4.667, 6.744], [2.859, 6.725, 10.266], [7.761, 8.782, 11.825], [5.141, 2.113, 9.919], [0.05, 9.358, 9.044], [5.41, 3.687, 9.688], [3.379, 0.233, 12.464], [4.737, 8.326, 12.075], [2.057, 7.985, 12.396], [6.69, 4.342, 6.954], [7.545, 0.778, 5.33], [4.416, 7.71, 6.059], [2.776, 3.269, 6.334], [7.464, 10.298, 11.417], [5.593, 3.934, 8.097], [2.401, 5.958, 5.776], [9.656, 5.201, 7.606], [9.346, 6.672, 6.995], [8.671, 0.778, 11.978], [8.824, 0.057, 6.059], [3.002, 4.292, 11.577], [1.536, 7.384, 11.031], [0.914, 8.272, 9.854], [1.202, 10.078, 6.151], [2.55, 5.073, 8.232], [4.798, 6.534, 8.376], [0.336, 6.311, 11.417], [4.188, 4.438, 10.444], [6.364, 1.635, 6.087], [6.788, 4.374, 10.27], [6.475, 1.238, 7.669], [7.931, 3.362, 10.967], [3.366, 1.736, 6.441], [7.773, 1.135, 8.653], [0.888, 9.844, 7.742], [3.089, 1.326, 18.566], [8.456, 7.984, 7.319], [6.737, 3.186, 5.842], [1.525, 4.176, 10.829], [6.0, 0.179, 12.052], [1.851, 8.677, 5.558], [4.79, 9.028, 19.384], [4.586, 2.317, 23.244], [4.413, 0.713, 19.203], [8.092, 3.504, 19.548], [3.144, 7.104, 16.628], [2.835, 1.168, 23.668], [8.055, 2.294, 17.636], [5.529, 9.595, 17.629], [2.833, 10.234, 22.141], [6.338, 10.232, 22.139], [1.784, 1.584, 19.458], [4.585, 3.57, 21.662], [5.383, 4.796, 17.174], [6.338, 8.86, 23.609], [9.836, 8.859, 23.62], [8.096, 8.822, 21.657], [6.094, 6.087, 12.953], [2.833, 6.421, 23.669], [6.517, 10.152, 20.023], [4.586, 0.845, 21.853], [9.833, 4.979, 22.145], [8.085, 6.097, 21.849], [6.336, 1.168, 23.667], [2.825, 9.354, 19.948], [8.095, 8.716, 19.309], [4.585, 7.567, 23.241], [0.98, 8.669, 19.5], [1.077, 8.821, 21.657], [8.088, 3.572, 21.66], [1.574, 7.788, 17.75], [3.577, 2.864, 18.134], [9.631, 2.229, 19.797], [1.084, 0.848, 21.852], [2.832, 4.98, 22.147], [4.584, 6.094, 21.854], [0.995, 3.462, 19.53], [6.231, 2.547, 19.458], [6.337, 3.609, 23.615], [8.157, 10.31, 17.978], [8.087, 0.848, 21.849], [4.414, 7.203, 18.139], [10.14, 10.129, 19.556], [1.084, 3.57, 21.665], [2.831, 8.86, 23.609], [6.335, 6.419, 23.668], [8.087, 2.315, 23.243], [6.335, 4.981, 22.144], [6.942, 3.66, 16.466], [4.586, 8.82, 21.657], [10.46, 0.745, 16.263], [4.094, 7.334, 14.92], [6.317, 0.859, 18.163], [0.334, 3.327, 17.683], [7.814, 4.798, 17.96], [9.852, 4.745, 20.005], [8.087, 7.567, 23.24], [10.487, 6.988, 14.634], [9.831, 3.607, 23.619], [9.726, 1.149, 18.085], [6.294, 6.256, 18.389], [1.082, 7.568, 23.242], [2.855, 4.487, 19.999], [9.832, 6.416, 23.67], [9.836, 10.229, 22.143], [9.835, 1.164, 23.67], [1.083, 6.096, 21.854], [1.767, 0.608, 15.654], [9.786, 7.579, 19.548], [6.372, 7.671, 19.812], [3.947, 3.512, 16.17], [2.835, 3.61, 23.62], [1.084, 2.314, 23.247], [6.156, 4.947, 19.995], [1.964, 9.302, 14.964], [8.034, 7.81, 14.429], [2.678, 5.205, 16.253], [4.641, 3.662, 19.718], [7.228, 3.117, 12.379], [6.581, 7.098, 10.567], [7.926, 4.575, 14.942], [2.67, 0.38, 17.327], [6.614, 4.406, 13.587], [0.942, 8.335, 13.839], [7.774, 7.452, 17.654], [2.51, 2.448, 15.218], [5.61, 2.082, 16.634], [4.329, 6.83, 13.218], [5.347, 3.8, 14.759], [0.852, 4.5, 14.424], [10.052, 6.018, 17.532]]}, "structure_after_r2SCAN": {"cell_angstrom": [10.5, 10.5, 29.0], "elements": "O Si Si O O Si Si O O Si O O Si O O O O O Si O O O O O O O O O Si O O Si O O O Si Si O O O Si O O O Si O O Si O O Si Si Si O Si O O O O Si O O Si Si Si O Si Si O O O O Hf Hf O Hf Hf O O O Hf Hf O O O O O O O O O O Hf O O O Hf Hf Hf O O O O O O Hf O Hf O O O O O O O O O Hf Hf Hf O O O Hf O O O Hf O O Hf Hf Hf O O Hf O O Hf O O Hf O Hf O O Ba O Ga O Ba O O Ga Ga O O O Ga O Ba Ba", "tags": "100010111110100100110000101010101110111100001000010111000110101000100110121112112212122212122221121221112221121211222221211111121211212222111122111111111111111111", "positions_angstrom": [[10.396, 10.431, 10.268], [2.773, 7.508, 6.211], [5.548, 6.995, 7.016], [3.584, 1.217, 7.956], [2.618, 1.525, 10.257], [3.217, 6.475, 8.722], [0.134, 4.883, 10.631], [3.197, 2.991, 12.287], [4.404, 10.175, 10.117], [4.602, 9.969, 11.767], [7.401, 10.539, 9.8], [2.497, 7.604, 7.811], [2.504, 1.597, 11.875], [8.548, 8.969, 6.054], [0.393, 4.509, 6.79], [10.53, 9.933, 13.197], [6.854, 7.806, 7.528], [10.115, 5.268, 9.153], [3.989, 1.129, 9.507], [3.169, 5.598, 12.554], [9.142, 8.653, 8.624], [6.147, 5.694, 6.254], [2.276, 0.732, 5.824], [8.913, 0.657, 7.591], [8.23, 2.426, 9.52], [10.33, 0.14, 5.446], [0.896, 1.537, 12.179], [8.212, 4.478, 7.497], [10.264, 0.345, 11.881], [4.796, 1.503, 5.674], [9.418, 4.012, 11.27], [2.027, 4.667, 6.744], [2.845, 6.774, 10.247], [7.921, 8.924, 11.886], [5.183, 2.179, 9.915], [0.05, 9.358, 9.044], [5.464, 3.756, 9.692], [3.356, 0.318, 12.481], [4.737, 8.404, 12.09], [1.788, 8.118, 12.328], [6.69, 4.342, 6.954], [7.545, 0.778, 5.33], [4.416, 7.71, 6.059], [2.776, 3.269, 6.334], [7.517, 10.4, 11.461], [5.593, 3.934, 8.097], [2.401, 5.958, 5.776], [9.656, 5.201, 7.606], [9.346, 6.672, 6.995], [8.728, 0.927, 11.93], [8.824, 0.057, 6.059], [3.059, 4.41, 11.514], [1.486, 7.377, 10.977], [0.861, 8.182, 9.743], [1.202, 10.078, 6.151], [2.55, 5.073, 8.232], [4.798, 6.534, 8.376], [0.314, 6.288, 11.375], [4.253, 4.554, 10.378], [6.364, 1.635, 6.087], [6.89, 4.459, 10.152], [6.475, 1.238, 7.669], [7.968, 3.374, 10.846], [3.366, 1.736, 6.441], [7.773, 1.135, 8.653], [0.888, 9.844, 7.742], [2.658, 1.128, 17.771], [8.456, 7.984, 7.319], [6.737, 3.186, 5.842], [1.593, 4.206, 10.757], [6.03, 0.217, 12.095], [1.851, 8.677, 5.558], [4.372, 8.931, 18.803], [4.243, 2.201, 22.639], [3.972, 0.625, 18.55], [7.784, 3.415, 18.973], [2.771, 7.076, 16.07], [2.492, 1.053, 23.063], [7.788, 2.122, 17.128], [5.208, 9.455, 17.032], [2.49, 10.119, 21.536], [5.995, 10.117, 21.534], [1.162, 1.342, 18.408], [4.243, 3.454, 21.057], [4.865, 4.532, 16.87], [5.995, 8.744, 23.004], [9.493, 8.743, 23.015], [7.754, 8.706, 21.052], [6.147, 6.066, 12.766], [2.491, 6.305, 23.064], [6.145, 10.071, 19.415], [4.243, 0.73, 21.248], [9.49, 4.863, 21.54], [7.742, 5.982, 21.244], [5.994, 1.052, 23.062], [2.422, 9.316, 19.354], [7.69, 8.582, 18.812], [4.242, 7.452, 22.636], [0.602, 8.478, 19.009], [0.735, 8.706, 21.052], [7.745, 3.456, 21.055], [1.238, 7.507, 17.392], [3.064, 2.693, 17.424], [9.368, 2.148, 19.165], [0.742, 0.733, 21.247], [2.489, 4.865, 21.542], [4.241, 5.979, 21.249], [0.663, 3.376, 18.875], [5.859, 2.483, 18.744], [5.994, 3.494, 23.01], [7.859, 10.094, 17.34], [7.745, 0.733, 21.244], [3.981, 7.153, 17.685], [9.688, 9.955, 19.14], [0.742, 3.454, 21.06], [2.488, 8.745, 23.004], [5.992, 6.304, 23.063], [7.745, 2.2, 22.638], [5.992, 4.866, 21.539], [6.51, 3.451, 16.095], [4.244, 8.704, 21.052], [10.31, 0.636, 15.809], [4.439, 7.305, 14.862], [5.974, 0.71, 17.58], [0.067, 3.604, 17.005], [7.397, 4.709, 17.449], [9.53, 4.625, 19.392], [7.744, 7.452, 22.635], [9.667, 7.01, 14.336], [9.488, 3.492, 23.014], [9.442, 0.891, 17.634], [5.815, 6.139, 17.893], [0.739, 7.453, 22.637], [2.531, 4.308, 19.372], [9.489, 6.3, 23.065], [9.493, 10.114, 21.538], [9.492, 1.049, 23.065], [0.74, 5.98, 21.249], [1.468, 0.207, 14.918], [9.356, 7.454, 18.991], [5.966, 7.564, 19.291], [3.505, 3.459, 15.567], [2.492, 3.494, 23.015], [0.742, 2.199, 22.642], [5.822, 4.833, 19.455], [1.778, 8.561, 14.966], [7.105, 8.41, 14.822], [2.369, 5.17, 15.504], [4.296, 3.552, 19.057], [7.125, 3.029, 12.145], [6.758, 7.212, 10.617], [7.789, 4.121, 14.675], [2.466, 0.105, 16.541], [6.53, 4.345, 13.329], [0.472, 8.039, 13.698], [7.283, 7.344, 17.111], [2.183, 2.103, 14.675], [5.255, 1.861, 16.049], [4.438, 6.794, 13.157], [5.109, 3.841, 14.366], [-0.031, 3.748, 14.5], [9.591, 6.045, 16.9]]}, "run_times": ["melt and quench of 2 cells with the learned potential PET-MAD, 64 runs (162 atoms): 2,363 to 5,085 s each on 4 vCPUs (AMD EPYC, Intel Xeon).", "r²SCAN relaxation, 128 runs (162 atoms): 105 to 721 s each on 16 vCPUs (AMD EPYC, Intel Xeon).", "HSE06 single point, 4 runs (162 atoms): 420 to 1,134 s each on 16 vCPUs (AMD EPYC, Intel Xeon)."]}